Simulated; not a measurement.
{"fragment": "SiCl4", "formula": "SiCl4", "covered_by": "N(CH3)2*, 5 in the cell, or 4.0 a nm²", "face": "tetragonal WSi₂(112)", "about": "Part of a network of reactions for the thermal atomic layer deposition of WSi2 on itself. The slab was cut from the crystal at rev-vdW-DF2's lattice (a = 3.226, c = 7.858 Å), and is 8.4 Å thick, with its lowest 57% of atoms held and Si outermost. In rev-vdW-DF2 it had the lowest surface energy of 19 endings of 9 low-index faces that aren't polar, each in its smallest cell, at chemical potentials midway between those of the film's equilibria with its two neighbouring solids. In rev-vdW-DF2's tests of this slab with Cl, CO and an adatom, a finer k-mesh than the energies' moved an energy of adsorption by up to 0.005 eV (0.3%), a wider cell (where the site was the same) by 0.04 eV (2.4%), and more held layers by 0.09 eV (5.5%), where the percentages are of those energies' mean size. Its outer atoms shift off their symmetric places, in patterns that lie within 0.02 eV a cell of one another. The film is taken to be this form of the crystal, though it may grow in another, or be amorphous.", "method": "Plane-wave PAW DFT in our DFT code. rev-vdW-DF2 made the structures and vibrations, from starts that learned potentials proposed, and r²SCAN+rVV10, optB88-vdW and RPBE are single points on those structures. optB88-vdW is close kin to rev-vdW-DF2, so their agreement shows little. RPBE has no dispersion, so it binds large fragments too weakly, to the slab and to each other. A star marks what is adsorbed. Energies are electronic, with no zero-point energy unless they say so. PET-MAD ran with D3 dispersion. The slab is W24Si60, with its lowest 48 atoms held, in a cell of 1.24 nm² by 30 Å, with a dipole correction. Its k-mesh is 2×2 shifted for structures and 3×3 for energies, which are extrapolated from a Gaussian smearing of 0.2 eV. Each energy had a search for lower electronic states. rev-vdW-DF2's also tested for a magnet, and the other methods have spin only where it found one. In a bond or a structure the slab's atoms are marked (s) and the layer's (l), and z is from the slab's highest atom under the layer alone. Atoms count as bonded within 1.22 times the sum of their covalent radii plus 0.1 Å, and hollows of different stacking aren't told apart. Wavenumbers are with the slab held still, so by the reduced mass the stretch of a bond to one of its atoms is too low, by up to about half where that atom is much the lighter. The layer is held still too, so the stretch of a heavy atom's bond to one of its light atoms can be several times too low. The layer's copies are spectators, and whatever the equation names is added to them. Every structure has that same count, which stay whole on the slab but are arranged anew, and its energy is taken against the layer alone, as its own search arranged it, which needn't be the lowest way. What is added can squeeze the spectators into the rest of a small cell, which can cost more than on a wide face at this coverage. Only a metal atom that is added, bare or in a complex, may bond to spectators, and not if one of its ligands is their like. Any other bond to one counts as another species, and so as another step. Whether such a layer would form, or last at a process's temperature, isn't tested here.", "the_layer_alone_in_rev-vdW-DF2": {"copies_by_their_bonds": {"N to 1 Si": 5}}, "known_errors": ["Against 9 binding energies of H, O and small molecules on Ru, Rh and Ir, derived from measurements, the mean absolute error was 0.33 eV (29% of the mean size) in rev-vdW-DF2, 0.49 (43%) in r²SCAN+rVV10, 0.33 (29%) in optB88-vdW and 0.29 (25%) in RPBE. In rev-vdW-DF2, all of them were too strong. RPBE's error is mostly that of NH₃ and two alkanes, which it binds too weakly or not at all. In rev-vdW-DF2, 7 differences between them of over 0.2 eV (0.61 on average) were 25% off, and 100% had the right sign. So rev-vdW-DF2 missed our pass mark (0.2 eV and 25%, with differences under 50% off and 85% right in sign). Trends between faces are barely tested. No measured case had a halogen, a precursor or a large ligand, or was on Mo or a compound.", "That check is of clean faces. Among spectators only two values were checked, water's binding among O on Ru and CO's barrier to burning among O on Rh (with 0.44 of a layer, against the measured 0.5), and the mean absolute error was 0.18 eV (20% of the mean size) in rev-vdW-DF2, 0.33 (37%) in r²SCAN+rVV10, 0.18 (21%) in optB88-vdW and 0.27 (30%) in RPBE. These are too few for a pass.", "A lower arrangement may exist. A fragment that is no step's reactant has seldom had such a start.", "Of 161 random states and tops on covered faces, a search twice as long from another seed found one lower by over 0.1 eV for 29 (18%), by 1.12 eV at most, and only a higher one for 25. It found one for 1 of the 2 that had none.", "In 14 random cases with no spin in the narrower cells, VASP's r²SCAN+rVV10 gave the saddles' heights over their two ends within 0.008 eV of this program's on average (1.0% of their mean size), and 0.04 eV at worst."], "search": "The learned potential PET-MAD relaxed 56 starts, and then 32 changes to the lowest. The starts brought the free molecule down onto the layer or into a hole in it, or took its poses from the clean face, so a lower form may lie behind a barrier. Some were set aside, as one of the slab's atoms left its site (2 starts). Another learned potential relaxed the lowest again. DFT relaxed 5 of the proposed structures.", "reaction": "SiCl4(g) → SiCl4*", "its_energy_eV": {"covered": {"rev-vdW-DF2": -0.36, "r²SCAN+rVV10": -0.41, "optB88-vdW": -0.52, "RPBE": 0.33, "range": "0.85 eV, 210% of their mean size (0.16 eV without RPBE)", "signs": "differ, but only by RPBE's"}, "clean": {"rev-vdW-DF2": -0.41, "r²SCAN+rVV10": -0.43, "optB88-vdW": -0.52, "RPBE": 0.23}}, "rise_from_the_clean_face_eV": {"rev-vdW-DF2": 0.05, "r²SCAN+rVV10": 0.02, "optB88-vdW": 0.0, "RPBE": 0.1, "range": "0.10 eV, of values near zero (0.05 eV without RPBE)", "signs": "too near zero to tell"}, "in_rev-vdW-DF2": {"bonded": "it lies clear of the slab", "bonded_on_the_clean_face": "no bond to the slab", "bonds_to_the_slab_Å": "none, and the nearest contact is 3.69 Å", "own_bonds_Å": {"Cl1–Si2": 2.04, "Si2–Cl3": 2.04, "Si2–Cl4": 2.04, "Si2–Cl5": 2.04}, "bader_charge_e": -0.02, "bader_charges_e": {"Cl1": -0.72, "Si2": 2.86, "Cl3": -0.72, "Cl4": -0.72, "Cl5": -0.72}, "work_function_eV": {"the_layer_alone": 3.69, "with_it": 3.73}, "wavenumbers_cm-1": "11 14 22 28 44 58 140 144 206 207 209 393 583 586 589", "to_the_nearest_spectators_Å": ["Cl4–H(l) 2.87", "Cl4–H(l) 2.98", "Cl4–C(l) 3.36"], "structure_Å": "Cl1 0.00 0.00 6.07; Si2 -0.07 1.91 5.36; Cl3 1.05 3.13 6.55; Cl4 0.66 1.96 3.47; Cl5 -2.00 2.56 5.36; H(l) 1.74 -0.66 3.00; H(l) -1.27 3.84 2.19; C(l) 2.79 4.35 2.43"}, "run_times": ["a search for a fragment's layers with the learned potential PET-MAD (165 atoms): 5,395 s on 16 vCPUs (AMD EPYC).", "anneals by molecular dynamics, and relaxations with a learned potential, and not DFT (129 atoms): 86 s on one shared H100.", "relaxations with a learned potential, and not DFT, 2 runs (129 to 134 atoms): 1 s each on one shared H100.", "rev-vdW-DF2 relaxation of a slab in our DFT code, 9 runs (129 to 134 atoms): 134 to 1,366 s each on 16 vCPUs (AMD EPYC, Intel Xeon).", "rev-vdW-DF2 single point on a slab in our DFT code, with a search for lower electronic states, 4 runs (129 to 134 atoms): 27 to 349 s each on 16 vCPUs (AMD EPYC).", "a search for a fragment's poses with the learned potential PET-MAD (89 atoms): 364 s on 16 vCPUs (AMD EPYC).", "a search for a fragment's poses among spectators with the learned potential PET-MAD (134 atoms): 784 s on 16 vCPUs (Intel Xeon).", "r²SCAN+rVV10 single point on a slab in our DFT code, with a search for lower electronic states, 2 runs (129 to 134 atoms): 130 to 144 s each on 16 vCPUs (AMD EPYC).", "optB88-vdW single point on a slab in our DFT code, with a search for lower electronic states, 2 runs (129 to 134 atoms): 58 to 60 s each on 16 vCPUs (AMD EPYC).", "RPBE single point on a slab in our DFT code, with a search for lower electronic states, 2 runs (129 to 134 atoms): 43 to 61 s each on 16 vCPUs (AMD EPYC, Intel Xeon).", "rev-vdW-DF2 force constants of an adsorbate by finite differences in our DFT code (134 atoms): 560 s on 16 vCPUs (AMD EPYC)."]}